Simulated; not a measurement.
{"formula": "Sm2CoScO6", "space_group": "P2_1/c", "property": "point defect", "of": {"defect": "Sm vacancy"}, "method": {"name": "HSE06 supercell at one k-point, with the atoms held where r²SCAN left them after a search in PBEsol, and corrected for its size", "program": "VASP 6.6.1, with our DFT code for the band gap and the permittivities, and pydefect 0.10.1 for the correction", "known_error": "This sort of defect wasn't checked systematically, but donors' levels deeper than 0.1 eV were 0.3 eV from measured ones on average, and anion vacancies' 0.5 eV; it binds localised holes less deeply than our study in r²SCAN, by up to 2 eV in the widest gaps."}, "notes": ["Charges from +1 to −3 were calculated, in a supercell of 80 atoms whose images lie 10.8 Å apart. There, at one mean-value k-point, away from Γ, VASP relaxed 51 defect structures with PBEsol, and then, with r²SCAN, the best at each charge that the defect held. A relaxation stops, often at its first step in the second functional, once it is predicted to gain under 4 meV more in the first or 8 meV in the second, and that gain is counted. One that runs out of steps may have up to 50 meV left. The size correction (after Kumagai and Oba) uses a static permittivity of 17.7 to 19.8 by axis.", "Only the nearest neighbours are listed, so longer bonds may be left out. The host's Co may turn high-spin beside a defect, which wasn't sought, so lower states may have been missed.", "HSE06 may make the gap of a non-magnetic compound of Co far too wide, as it does pyrite's by over 1 eV, so levels may lie nearer one edge or both than is given.", "The remaining notes are on the crystal's structure and ground state.", "Sm is calculated as trivalent, with its 4f electrons held in the core, so their moment and levels are left out. Its PAW file is pslibrary's, regenerated with an added f projector that was set by agreement with VASP.", "Sm's empty 4f level may really lie below the conduction band, and narrow the gap.", "The gap in r²SCAN is usually too narrow, unless a real 4f level lies inside it."], "caution": "Some of these results are doubtful; see the notes after them.", "values": {"host_band_gap_eV": 4.3, "stable_charges": null, "transition_levels": [{"charges": "0/-2", "above_valence_band_eV": null, "below_conduction_band_eV": null}, {"charges": "-2/-3", "above_valence_band_eV": 1.45, "below_conduction_band_eV": 2.85}]}, "structure": {"cell": {"a": 5.378, "b": 5.567, "c": 9.348, "beta": 124.58}, "sites": [["Sm", "4e", 0.2346, 0.0569, 0.7495], ["Co", "2a", 0, 0, 0], ["Sc", "2d", 0.5, 0, 0.5], ["O", "4e", 0.143, 0.2135, 0.4504], ["O", "4e", 0.2396, 0.6965, 0.4523], ["O", "4e", 0.3322, 0.0264, 0.2398]], "relaxed_in": "r²SCAN", "starting_structure": "a calculated one from the Alexandria database"}, "ground_state": {"method": "r²SCAN", "program": "our DFT code", "energy_above_hull_meV_per_atom": 9, "magnetic_order_without_4f_moments": "none"}, "notes_on_the_results": {"notes": ["VASP then ran HSE06 on six of the defect's structures and on the perfect cell, with the atoms held. Those are the states that were stable in r²SCAN or might become so, and the hybrid hasn't tested any other charge. The valence-band top is the perfect cell's highest level, moved by r²SCAN's step from its k-point to the true top, and the gap of 4.3 eV is HSE06's by our DFT code. The 4f electrons of Sm are held in the core, so any band edge, level or trapping that they would bring is left out.", "At a charge of −1 it was run only without spin, between two states that have spin. So a lower state there may have been missed, and the level that skips it isn't settled.", "As the Fermi level rises through the gap, the defect's charge seems to go from 0 to −2, then −3. (0/−2) isn't settled, and came out 0.70 eV above the valence-band top and 3.61 eV below the conduction-band bottom. It takes more than one electron at once (negative U), and there the charge −1 lies 0.38 eV higher. (−2/−3) lies 1.45 eV above the valence-band top and 2.85 eV below the conduction-band bottom. No positive state was found to be stable in the gap (though the crossing (+1/0) lies only 0.50 eV inside the valence band).", "Counting from the valence-band top, the study from r²SCAN's energies, in the same gap, has (+1/−1) unsettled at 0.25 eV; (−1/−2) unsettled at 0.51 eV; (−2/−3) at 1.10 eV. That study's energy at a charge of −2 isn't plain r²SCAN's, whose self-interaction tends to spread a carrier. The trapped hole's energy is taken from its orbital, as calculated in the same structure without that carrier. Not all of that study's levels are settled.", "At a charge of −3, its 8 nearest O (at first 2.32 to 2.72 Å away) move about 0.2 Å outwards. At a charge of −2, with one unpaired electron and 80% of the atoms' spin on one Co, its 8 nearest O (at first 2.32 to 2.72 Å away) move about 0.15 Å outwards. At a charge of 0, with one unpaired electron and 83% of the atoms' spin on one Co, one O atom nearby moves 1.0 Å, and then has 1 O at 1.53 Å, while one other O atom moves 0.6 Å.", "At a charge of −1, HSE06 leaves a force of 1.1 eV/Å, net of any in the perfect cell, on an atom of a localised state that misses being stable by 0.38 eV, so that state might gain up to some tenths of an eV by relaxing. With self-interaction taken out, the study in r²SCAN traps a hole 1.10 eV from the valence-band top, at a charge of −2. Methods can differ by half an eV or more on such a carrier, even on one structure.", "At a charge of +1 at least one starting structure didn't settle, or rearranged the whole cell, and is left out. At a charge of −1 or above, the vacancy's holes can bond the anions around it in many ways. So further starting structures brought those anions together, or moved one towards the empty site. The most promising new structures, if any, were also relaxed in r²SCAN, and count where it finds them clearly lower. A still lower one isn't ruled out.", "The study in r²SCAN has these doubts, which the hybrid hasn't tested. With the Fermi level at the valence-band top, Sc on Sm's site and a distant vacancy of Sc together cost 1.6 eV less, so there this vacancy may turn into such a pair."]}, "run_times": {"this_property": ["Our DFT code, r²SCAN single point (20 atoms, 36 k-points): 12 s on 4 vCPUs (Intel Xeon).", "Our DFT code, HSE06 single point with band energies (20 atoms, 54 k-points, bands at 3 k-points): 1.9 min on 16 vCPUs (AMD EPYC).", "Our DFT code, r²SCAN single point with band energies (20 atoms, 90 k-points, bands at 4 k-points): 24 s on 4 vCPUs (Intel Xeon).", "Our DFT code, r²SCAN DFPT Γ-point phonons, permittivity and Born charges with their ground state (20 atoms, 72 k-points, 288-point k-mesh for the field's response in a reduced basis): 17 min on 16 vCPUs (Intel Xeon).", "pydefect, finite-size charge corrections, 64 runs: 2 to 4 s each on 4 vCPUs, summing to 2.7 min.", "Its runs, timed or not, include those on the perfect crystal, and the semilocal search for the defect's structures."]}}